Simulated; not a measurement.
{"material": "PtSn₂ on 6H-SiC(0001)", "family": "contacts to silicon carbide", "design": {"semiconductor": "6H-SiC", "face": "(0001)", "contact": "PtSn2"}, "name": "PtSn₂ on 6H-SiC(0001)", "semiconductor": "6H-SiC", "semiconductor_face": "(0001)", "contact": "PtSn2", "contact_structure": "relaxed from COD 1539835", "contact_space_group": "Fm-3m", "spin": "none, so any magnetic order is left out", "terminating_element": null, "segregated_element": null, "method": "Periodic cells of alternating semiconductor and contact, each with two interfaces and its own orientation of the contact, which takes the strain. The learned potential PET-MAD chose each cell's endings and arrangement. Our DFT code then relaxed all but the semiconductor's middle in r²SCAN (PAW, 480 eV). A barrier joins r²SCAN's Fermi level to the bulk's HSE06 band edges through the electrostatic potential in that middle, with spin–orbit coupling in the valence edge. It is the named face's, and the interface energy is the mean of that face's and the opposite one's. The interface energy is against the bulk semiconductor and the strained contact, whose strain energy is the learned potential's, at the chemical potentials given, which are in the middle of any range that is left free, and against the pure element for any added atoms. That with no reservoir has each cell at the potentials that favour it least, of those that the two crystals allow. A relaxation has settled once its forces are under 0.12 eV/Å and the next step promises under 0.03 eV, or once they are under 0.35 eV/Å and two steps have gained under 0.03 eV.", "check_against_measurements": {"summary": "This method failed its comparison with measurements on such contacts. Against 8 published barriers of cleanly laid or reacted contacts on bare 6H-SiC, it was 0.39 eV off (root mean square), and 0.18 eV too high on average. Seven more, on oxygen-covered 3C-SiC, were 0.71 eV too low. Over all 15, the difference between two contacts was 0.51 eV off, which is worse than the 0.41 eV of predicting none, and had the right sign in only 12 of 23 pairs that differ by 0.2 eV or more. Most compounds, and interface energies, are unchecked. The calculated gaps are 0.11 to 0.14 eV under the measured ones in Hara's thesis (Kyoto University). So these values are this method's, and aren't known to be a real contact's.", "properties": {}}, "notes": ["on this polar face the barrier is rough, as the potential's slope in the semiconductor's middle is followed in a straight line to the face", "every interface is clean and at 0 K; the search lets the outer 3 to 4 Å of each crystal mix, which for a reactive metal can take up most or all of the contact, as that may be only 11 Å thick", "the search is short and can miss the lowest arrangement, and the barriers have no image lowering or band bending", "the k-mesh is shifted to leave out the zone's centre, so states at a band's very edge aren't sampled; a negative barrier means that the Fermi level lies in the band, and its size is rough", "VASP supplied the band edges' small steps from the k-mesh to the true extrema, and the spin–orbit shift", "the search could add or remove outer atoms, so the element that meets the contact needn't be the one that usually ends this face"], "electron_barrier_eV": 1.16, "hole_barrier_eV": 1.75, "hse06_band_gap_eV": 2.91, "interface_energy_J_per_m2": 1.52, "interface_energy_with_no_reservoir_J_per_m2": 2.45, "values_are": "means over the cells", "cells_without_a_result": 0, "barrier_standard_error_eV": 0.19, "barrier_standard_error_is": "from the 0.27 eV by which such a contact's cells usually scatter", "chemical_potentials_against_the_elements_eV": {"Si": -0.36, "C": -0.36, "Pt": -0.78, "Sn": -0.39}, "cells": [{"contact_face": "(111)", "contact_strains_percent": [0.7, 0.7], "area_angstrom2": 73.8, "formula": "C81Pt19Si91Sn24", "electron_barrier_eV": 1.15, "hole_barrier_eV": 1.76, "interface_energy_J_per_m2": 1.49, "rough_electron_barrier_at_the_opposite_face_eV": 1.01, "k_mesh": [4, 4, 1], "largest_force_eV_per_angstrom": 0.068, "relaxation_settled": true, "thickest_mixed_layer_angstrom": 0.3, "contact_atoms": 43, "contact_atoms_over_3.6_angstrom_from_the_semiconductors": 24, "structure_from_the_learned_potential": {"lattice_angstrom": [[9.23, 0.0, 0.0], [-4.615, 7.993, 0.0], [-1.837, 3.753, 37.977]], "species": ["Sn", "Sn", "Sn", "Sn", "Sn", "Sn", "Sn", "Sn", "Pt", "Pt", "Pt", "Pt", "Pt", "Pt", "Si", "Si", "Si", "Si", "Si", "Si", "Si", "Si", "Si", "C", "C", "C", "C", "C", "C", "C", "C", "C", "Si", "Si", "Si", "Si", "Si", "Si", "Si", "Si", "Si", "C", "C", "C", "C", "C", "C", "C", "C", "C", "Si", "Si", "Si", "Si", "Si", "Si", "Si", "Si", "Si", "C", "C", "C", "C", "C", "C", "C", "C", "C", "Si", "Si", "Si", "Si", "Si", "Si", "Si", "Si", "Si", "C", "C", "C", "C", "C", "C", "C", "C", "C", "Si", "Si", "Si", "Si", "Si", "Si", "Si", "Si", "Si", "C", "C", "C", "C", "C", "C", "C", "C", "C", "Si", "Si", "Si", "Si", "Si", "Si", "Si", "Si", "Si", "C", "C", "C", "C", "C", "C", "C", "C", "C", "Si", "Si", "Si", "Si", "Si", "Si", "Si", "Si", "Si", "C", "C", "C", "C", "C", "C", "C", "C", "C", "Si", "Si", "Si", "Si", "Si", "Si", "Si", "Si", "Si", "C", "C", "C", "C", "C", "C", "C", "C", "C", "Si", "Si", "Si", "Si", "Si", "Si", "Si", "Si", "Si", "C", "C", "C", "C", "C", "C", "C", "C", "C", "Si", "Si", "Si", "Si", "Si", "Si", "Si", "Si", "Si", "Pt", "Si", "Pt", "Pt", "Pt", "Pt", "Sn", "Sn", "Sn", "Sn", "Sn", "Sn", "Sn", "Sn", "Pt", "Pt", "Pt", "Pt", "Sn", "Sn", "Sn", "Sn", "Sn", "Sn", "Sn", "Sn", "Pt", "Pt", "Pt", "Pt"], "cartesian_positions_angstrom": [[4.602, 1.803, -16.928], [-2.327, 5.74, -16.932], [2.342, 5.765, -16.93], [0.005, 1.768, -16.562], [4.618, 4.438, -15.269], [6.743, 0.363, -15.038], [0.029, 4.626, -15.041], [2.468, 0.317, -15.036], [-2.507, 5.644, -13.959], [4.61, 2.01, -13.96], [2.522, 5.657, -13.957], [1.653, 2.585, -13.532], [-1.533, 2.792, -13.529], [4.494, 7.937, -13.534], [3.33, 3.681, -12.39], [5.913, 3.705, -12.386], [4.605, 5.937, -12.389], [-1.428, 6.756, -12.207], [5.026, 0.518, -12.207], [1.012, 6.038, -12.207], [7.452, 0.87, -12.174], [0.109, 3.756, -12.179], [1.667, 0.686, -12.176], [3.098, 3.559, -10.459], [6.136, 3.568, -10.456], [4.609, 6.196, -10.457], [-1.536, 6.252, -10.37], [4.644, 0.867, -10.37], [1.504, 6.202, -10.37], [0.001, 3.538, -10.337], [7.701, 0.895, -10.334], [1.526, 0.892, -10.336], [-1.55, 4.458, -9.796], [3.097, 1.776, -9.797], [3.065, 7.085, -9.795], [4.614, 4.441, -9.77], [6.154, 1.796, -9.753], [1.554, 4.428, -9.754], [-3.095, 7.095, -9.754], [-0.001, 1.775, -9.732], [-0.001, 7.105, -9.687], [-1.546, 4.445, -7.896], [3.075, 7.096, -7.895], [3.084, 1.78, -7.896], [4.614, 4.441, -7.883], [6.155, 1.79, -7.87], [1.549, 4.431, -7.871], [-3.091, 7.1, -7.871], [-0.001, 1.776, -7.854], [-0.001, 7.105, -7.832], [6.15, 5.326, -7.238], [3.078, 5.327, -7.237], [4.614, 2.667, -7.238], [-1.538, 2.673, -7.234], [3.068, 0.003, -7.235], [-0.0, 5.32, -7.235], [4.606, 7.989, -7.234], [6.159, 0.004, -7.234], [1.545, 2.658, -7.235], [-0.004, -0.002, -5.345], [7.691, 2.668, -5.345], [6.152, 5.327, -5.348], [-1.544, 7.996, -5.346], [1.541, 2.662, -5.346], [-0.001, 5.324, -5.346], [1.541, 7.996, -5.345], [4.613, 2.665, -5.348], [3.077, 5.329, -5.347], [3.076, 7.105, -4.716], [6.153, 1.779, -4.718], [4.614, 4.441, -4.717], [-3.079, 7.105, -4.718], [-0.0, 1.776, -4.719], [-1.54, 4.441, -4.716], [-0.001, 7.105, -4.722], [3.076, 1.776, -4.716], [1.539, 4.439, -4.718], [3.077, 7.105, -2.831], [6.153, 1.776, -2.831], [4.615, 4.441, -2.831], [-3.077, 7.105, -2.831], [0.0, 1.776, -2.831], [-1.538, 4.441, -2.831], [0.0, 7.105, -2.831], [3.077, 1.776, -2.831], [1.538, 4.441, -2.831], [1.538, 6.217, -2.204], [4.615, 0.888, -2.204], [3.077, 3.553, -2.204], [4.615, 6.217, -2.204], [7.692, 0.888, -2.204], [6.153, 3.553, -2.204], [-1.538, 6.217, -2.204], [1.538, 0.888, -2.204], [0.0, 3.553, -2.204], [1.538, 6.217, -0.317], [4.615, 0.888, -0.317], [3.077, 3.553, -0.317], [4.615, 6.217, -0.317], [7.692, 0.888, -0.317], [6.153, 3.553, -0.317], [-1.538, 6.217, -0.317], [1.538, 0.888, -0.317], [0.0, 3.553, -0.317], [0.0, 0.0, 0.314], [7.692, 2.664, 0.314], [6.153, 5.329, 0.314], [-1.538, 7.993, 0.314], [1.538, 2.664, 0.314], [0.0, 5.329, 0.314], [1.538, 7.993, 0.314], [4.615, 2.664, 0.314], [3.077, 5.329, 0.314], [0.0, 0.0, 2.206], [7.692, 2.664, 2.206], [6.153, 5.329, 2.206], [-1.538, 7.993, 2.206], [1.538, 2.664, 2.206], [0.0, 5.329, 2.206], [1.538, 7.993, 2.206], [4.615, 2.664, 2.206], [3.077, 5.329, 2.206], [1.538, 6.217, 2.831], [4.615, 0.888, 2.831], [3.077, 3.553, 2.831], [4.615, 6.217, 2.831], [7.692, 0.888, 2.831], [6.153, 3.553, 2.831], [-1.538, 6.217, 2.831], [1.538, 0.888, 2.831], [0.0, 3.553, 2.831], [1.545, 6.213, 4.718], [4.618, 0.891, 4.728], [3.073, 3.56, 4.71], [4.607, 6.218, 4.71], [7.697, 0.892, 4.729], [6.161, 3.548, 4.725], [-1.538, 6.214, 4.728], [1.528, 0.894, 4.719], [0.0, 3.548, 4.729], [3.076, 7.113, 5.349], [6.164, 1.774, 5.365], [4.618, 4.44, 5.325], [-3.092, 7.106, 5.325], [-0.003, 1.779, 5.383], [-1.531, 4.434, 5.365], [0.014, 7.098, 5.339], [3.068, 1.79, 5.324], [1.532, 4.438, 5.349], [-3.104, 7.111, 7.198], [3.059, 1.799, 7.198], [4.625, 4.436, 7.2], [0.02, 7.095, 7.228], [1.529, 4.44, 7.243], [3.074, 7.116, 7.243], [-1.524, 4.43, 7.273], [6.169, 1.77, 7.274], [-0.008, 1.782, 7.314], [-1.545, 7.998, 7.72], [3.081, 5.327, 7.798], [-3.068, 5.339, 7.823], [4.611, 2.653, 7.825], [0.006, 5.328, 7.909], [1.543, 7.99, 7.91], [4.601, 7.989, 7.914], [1.537, 2.681, 7.914], [7.684, 2.67, 7.978], [3.062, 0.008, 9.533], [3.108, 5.311, 9.637], [-3.055, 5.362, 9.695], [4.598, 2.63, 9.698], [1.545, 2.7, 9.866], [4.59, 7.972, 9.868], [0.016, 5.345, 9.865], [1.534, 7.973, 9.866], [7.666, 2.679, 9.949], [4.642, 4.427, 10.244], [3.077, 1.707, 10.315], [-3.014, 7.139, 10.319], [-0.099, 7.164, 10.34], [3.054, 6.978, 10.483], [1.636, 4.529, 10.485], [-1.576, 4.516, 10.528], [6.072, 1.774, 10.533], [0.017, 1.769, 10.568], [2.964, 0.075, 12.167], [5.031, 4.209, 12.5], [2.738, 5.532, 12.587], [-2.052, 5.302, 12.82], [5.167, 1.799, 12.831], [0.504, 1.495, 12.897], [0.476, 6.86, 13.398], [2.689, 2.86, 13.55], [7.547, 2.765, 13.559], [5.026, 6.918, 13.555], [2.766, 5.518, 15.432], [-1.842, 5.518, 15.498], [5.082, 1.531, 15.508], [0.491, 1.512, 15.627], [7.396, 2.859, 16.421], [5.072, 6.823, 16.426], [2.789, 2.883, 16.432], [0.465, 6.846, 16.373], [2.79, 0.185, 17.323], [0.469, 4.207, 17.328], [7.373, 0.178, 17.268], [5.091, 4.186, 17.329], [7.393, 2.915, 19.22], [5.136, 6.826, 19.218], [2.78, 2.864, 19.205], [0.424, 6.824, 19.204], [5.068, 4.194, 20.152], [7.391, 0.193, 19.974], [0.481, 4.175, 20.149], [2.792, 0.211, 20.143]]}, "structure_relaxed_in_r2scan": {"lattice_angstrom": [[9.23, 0.0, 0.0], [-4.615, 7.993, 0.0], [-1.901, 3.771, 37.953]], "species": ["Sn", "Sn", "Sn", "Sn", "Sn", "Sn", "Sn", "Sn", "Pt", "Pt", "Pt", "Pt", "Pt", "Pt", "Si", "Si", "Si", "Si", "Si", "Si", "Si", "Si", "Si", "C", "C", "C", "C", "C", "C", "C", "C", "C", "Si", "Si", "Si", "Si", "Si", "Si", "Si", "Si", "Si", "C", "C", "C", "C", "C", "C", "C", "C", "C", "Si", "Si", "Si", "Si", "Si", "Si", "Si", "Si", "Si", "C", "C", "C", "C", "C", "C", "C", "C", "C", "Si", "Si", "Si", "Si", "Si", "Si", "Si", "Si", "Si", "C", "C", "C", "C", "C", "C", "C", "C", "C", "Si", "Si", "Si", "Si", "Si", "Si", "Si", "Si", "Si", "C", "C", "C", "C", "C", "C", "C", "C", "C", "Si", "Si", "Si", "Si", "Si", "Si", "Si", "Si", "Si", "C", "C", "C", "C", "C", "C", "C", "C", "C", "Si", "Si", "Si", "Si", "Si", "Si", "Si", "Si", "Si", "C", "C", "C", "C", "C", "C", "C", "C", "C", "Si", "Si", "Si", "Si", "Si", "Si", "Si", "Si", "Si", "C", "C", "C", "C", "C", "C", "C", "C", "C", "Si", "Si", "Si", "Si", "Si", "Si", "Si", "Si", "Si", "C", "C", "C", "C", "C", "C", "C", "C", "C", "Si", "Si", "Si", "Si", "Si", "Si", "Si", "Si", "Si", "Pt", "Si", "Pt", "Pt", "Pt", "Pt", "Sn", "Sn", "Sn", "Sn", "Sn", "Sn", "Sn", "Sn", "Pt", "Pt", "Pt", "Pt", "Sn", "Sn", "Sn", "Sn", "Sn", "Sn", "Sn", "Sn", "Pt", "Pt", "Pt", "Pt"], "cartesian_positions_angstrom": [[4.65, 1.789, -16.943], [-2.303, 5.746, -16.981], [2.377, 5.743, -16.926], [0.036, 1.762, -16.763], [4.653, 4.429, -15.271], [6.795, 0.356, -15.071], [0.08, 4.576, -15.08], [2.48, 0.337, -15.095], [-2.448, 5.704, -14.074], [4.624, 1.99, -14.012], [2.551, 5.616, -13.945], [1.691, 2.57, -13.499], [-1.619, 2.917, -13.479], [4.474, 7.866, -13.487], [3.335, 3.675, -12.372], [5.849, 3.745, -12.319], [4.595, 5.898, -12.349], [-1.422, 6.749, -12.236], [5.034, 0.53, -12.227], [1.024, 6.06, -12.224], [7.468, 0.925, -12.194], [0.115, 3.749, -12.186], [1.638, 0.675, -12.18], [3.098, 3.558, -10.441], [6.124, 3.575, -10.416], [4.599, 6.187, -10.43], [-1.545, 6.254, -10.382], [4.65, 0.869, -10.377], [1.499, 6.199, -10.373], [0.003, 3.542, -10.342], [7.695, 0.904, -10.345], [1.526, 0.884, -10.338], [-1.549, 4.46, -9.799], [3.096, 1.772, -9.802], [3.058, 7.093, -9.802], [4.604, 4.441, -9.737], [6.153, 1.797, -9.748], [1.551, 4.43, -9.754], [-3.1, 7.093, -9.752], [-0.001, 1.776, -9.74], [-0.005, 7.105, -9.699], [-1.546, 4.447, -7.893], [3.07, 7.099, -7.894], [3.083, 1.778, -7.895], [4.609, 4.44, -7.859], [6.153, 1.79, -7.864], [1.547, 4.432, -7.868], [-3.093, 7.098, -7.867], [-0.002, 1.776, -7.857], [-0.004, 7.105, -7.838], [6.15, 5.327, -7.235], [3.074, 5.331, -7.234], [4.61, 2.664, -7.234], [-1.537, 2.673, -7.238], [3.066, 0.003, -7.24], [-0.002, 5.321, -7.24], [4.603, 7.991, -7.239], [6.156, 0.005, -7.239], [1.543, 2.658, -7.239], [-0.006, -0.002, -5.346], [7.69, 2.669, -5.345], [6.152, 5.328, -5.344], [-1.545, 7.996, -5.346], [1.54, 2.662, -5.346], [-0.002, 5.325, -5.346], [1.54, 7.996, -5.346], [4.611, 2.664, -5.343], [3.074, 5.332, -5.343], [3.075, 7.106, -4.716], [6.153, 1.778, -4.718], [4.613, 4.441, -4.717], [-3.081, 7.105, -4.718], [-0.002, 1.776, -4.72], [-1.54, 4.441, -4.716], [-0.002, 7.105, -4.722], [3.075, 1.776, -4.716], [1.538, 4.439, -4.718], [3.077, 7.105, -2.831], [6.153, 1.776, -2.831], [4.615, 4.441, -2.831], [-3.077, 7.105, -2.831], [0.0, 1.776, -2.831], [-1.538, 4.441, -2.831], [0.0, 7.105, -2.831], [3.077, 1.776, -2.831], [1.538, 4.441, -2.831], [1.538, 6.217, -2.204], [4.615, 0.888, -2.204], [3.077, 3.553, -2.204], [4.615, 6.217, -2.204], [7.692, 0.888, -2.204], [6.153, 3.553, -2.204], [-1.538, 6.217, -2.204], [1.538, 0.888, -2.204], [0.0, 3.553, -2.204], [1.538, 6.217, -0.317], [4.615, 0.888, -0.317], [3.077, 3.553, -0.317], [4.615, 6.217, -0.317], [7.692, 0.888, -0.317], [6.153, 3.553, -0.317], [-1.538, 6.217, -0.317], [1.538, 0.888, -0.317], [0.0, 3.553, -0.317], [0.0, 0.0, 0.314], [7.692, 2.664, 0.314], [6.153, 5.329, 0.314], [-1.538, 7.993, 0.314], [1.538, 2.664, 0.314], [0.0, 5.329, 0.314], [1.538, 7.993, 0.314], [4.615, 2.664, 0.314], [3.077, 5.329, 0.314], [0.0, 0.0, 2.206], [7.692, 2.664, 2.206], [6.153, 5.329, 2.206], [-1.538, 7.993, 2.206], [1.538, 2.664, 2.206], [0.0, 5.329, 2.206], [1.538, 7.993, 2.206], [4.615, 2.664, 2.206], [3.077, 5.329, 2.206], [1.538, 6.217, 2.831], [4.615, 0.888, 2.831], [3.077, 3.553, 2.831], [4.615, 6.217, 2.831], [7.692, 0.888, 2.831], [6.153, 3.553, 2.831], [-1.538, 6.217, 2.831], [1.538, 0.888, 2.831], [0.0, 3.553, 2.831], [1.545, 6.214, 4.717], [4.62, 0.889, 4.727], [3.077, 3.558, 4.709], [4.611, 6.216, 4.709], [7.699, 0.891, 4.725], [6.164, 3.547, 4.72], [-1.536, 6.214, 4.727], [1.532, 0.892, 4.718], [0.002, 3.546, 4.725], [3.079, 7.112, 5.347], [6.167, 1.773, 5.363], [4.624, 4.437, 5.325], [-3.088, 7.107, 5.329], [-0.0, 1.778, 5.381], [-1.529, 4.432, 5.363], [0.013, 7.099, 5.344], [3.07, 1.787, 5.328], [1.534, 4.437, 5.347], [-3.095, 7.112, 7.203], [3.064, 1.792, 7.202], [4.634, 4.431, 7.194], [0.019, 7.095, 7.234], [1.534, 4.438, 7.235], [3.078, 7.113, 7.236], [-1.52, 4.429, 7.265], [6.175, 1.768, 7.265], [-0.001, 1.779, 7.311], [-1.541, 7.997, 7.754], [3.092, 5.322, 7.797], [-3.061, 5.338, 7.826], [4.617, 2.648, 7.825], [0.011, 5.325, 7.91], [1.548, 7.988, 7.91], [4.605, 7.983, 7.917], [1.545, 2.681, 7.916], [7.688, 2.668, 7.974], [3.072, 0.005, 9.59], [3.123, 5.304, 9.633], [-3.049, 5.357, 9.695], [4.608, 2.629, 9.693], [1.551, 2.7, 9.865], [4.593, 7.97, 9.867], [0.021, 5.338, 9.856], [1.543, 7.973, 9.857], [7.676, 2.676, 9.938], [4.653, 4.42, 10.248], [3.089, 1.729, 10.327], [-3.028, 7.123, 10.33], [-0.067, 7.146, 10.355], [3.057, 6.976, 10.478], [1.642, 4.527, 10.478], [-1.562, 4.506, 10.513], [6.087, 1.767, 10.516], [0.022, 1.769, 10.56], [2.889, 0.119, 12.206], [4.998, 4.222, 12.496], [2.703, 5.546, 12.574], [-2.038, 5.288, 12.784], [5.188, 1.791, 12.791], [0.477, 1.504, 12.869], [0.451, 6.852, 13.307], [2.689, 2.873, 13.53], [7.544, 2.765, 13.525], [5.004, 6.902, 13.535], [2.715, 5.54, 15.423], [-1.856, 5.554, 15.464], [5.043, 1.518, 15.473], [0.462, 1.519, 15.584], [7.352, 2.886, 16.368], [5.05, 6.833, 16.408], [2.767, 2.876, 16.402], [0.417, 6.875, 16.378], [2.74, 0.21, 17.292], [0.436, 4.222, 17.265], [7.34, 0.193, 17.24], [5.049, 4.195, 17.289], [7.354, 2.907, 19.15], [5.084, 6.846, 19.176], [2.754, 2.876, 19.171], [0.406, 6.846, 19.169], [5.043, 4.181, 20.086], [7.339, 0.2, 19.936], [0.445, 4.202, 20.043], [2.772, 0.232, 20.058]]}}, {"contact_face": "(111)", "contact_strains_percent": [2.6, 2.6], "area_angstrom2": 57.4, "formula": "C63Pt15Si70Sn20", "electron_barrier_eV": 1.16, "hole_barrier_eV": 1.75, "interface_energy_J_per_m2": 1.54, "rough_electron_barrier_at_the_opposite_face_eV": 0.92, "k_mesh": [4, 4, 1], "largest_force_eV_per_angstrom": 0.063, "relaxation_settled": true, "thickest_mixed_layer_angstrom": 0.0, "contact_atoms": 35, "contact_atoms_over_3.6_angstrom_from_the_semiconductors": 21, "structure_from_the_learned_potential": {"lattice_angstrom": [[-1.538, 7.993, 0.0], [-6.153, -5.329, 0.0], [1.026, 3.587, 38.127]], "species": ["Sn", "Sn", "Sn", "Sn", "Sn", "Sn", "Pt", "Pt", "Pt", "Pt", "Pt", "Si", "Si", "Si", "Si", "Si", "Si", "Si", "C", "C", "C", "C", "C", "C", "C", "Si", "Si", "Si", "Si", "Si", "Si", "Si", "C", "C", "C", "C", "C", "C", "C", "Si", "Si", "Si", "Si", "Si", "Si", "Si", "C", "C", "C", "C", "C", "C", "C", "Si", "Si", "Si", "Si", "Si", "Si", "Si", "C", "C", "C", "C", "C", "C", "C", "Si", "Si", "Si", "Si", "Si", "Si", "Si", "C", "C", "C", "C", "C", "C", "C", "Si", "Si", "Si", "Si", "Si", "Si", "Si", "C", "C", "C", "C", "C", "C", "C", "Si", "Si", "Si", "Si", "Si", "Si", "Si", "C", "C", "C", "C", "C", "C", "C", "Si", "Si", "Si", "Si", "Si", "Si", "Si", "C", "C", "C", "C", "C", "C", "C", "Si", "Si", "Si", "Si", "Si", "Si", "Si", "C", "C", "C", "C", "C", "C", "C", "Si", "Si", "Si", "Si", "Si", "Si", "Si", "Pt", "Sn", "Sn", "Pt", "Pt", "Pt", "Sn", "Sn", "Sn", "Sn", "Sn", "Sn", "Pt", "Pt", "Pt", "Sn", "Sn", "Sn", "Sn", "Sn", "Sn", "Pt", "Pt", "Pt"], "cartesian_positions_angstrom": [[-3.494, 6.049, -16.828], [-5.031, 1.915, -16.814], [-0.691, 2.652, -16.82], [-4.313, -3.336, -15.106], [-6.881, 0.068, -15.104], [-2.624, 0.566, -15.099], [-3.242, 5.667, -13.784], [-1.167, 2.636, -13.779], [-4.822, 2.352, -13.776], [-4.615, -0.893, -13.77], [-0.001, -0.001, -13.493], [-3.075, 3.554, -12.588], [-6.352, -1.265, -12.213], [-4.074, 0.797, -12.211], [-3.422, -2.205, -12.212], [-6.033, 3.669, -12.193], [-1.702, 0.93, -12.189], [-1.496, 6.051, -12.192], [-3.076, 3.552, -10.534], [-6.155, -1.747, -10.392], [-3.104, -1.794, -10.391], [-4.588, 0.872, -10.391], [-6.143, 3.513, -10.339], [-1.511, 0.916, -10.336], [-1.578, 6.227, -10.338], [-4.595, 4.415, -9.766], [-1.569, 4.435, -9.765], [-3.067, 1.805, -9.765], [-6.151, 1.748, -9.757], [-6.132, -3.538, -9.758], [-1.564, -0.879, -9.757], [-4.616, -0.889, -9.737], [-4.602, 4.432, -7.879], [-1.554, 4.432, -7.878], [-3.077, 1.793, -7.878], [-1.553, -0.885, -7.874], [-6.151, 1.762, -7.874], [-6.144, -3.544, -7.874], [-4.616, -0.889, -7.863], [-7.693, 2.664, -7.244], [-4.605, -2.668, -7.233], [-6.161, -0.009, -7.234], [-3.081, 0.01, -7.234], [-1.536, 2.665, -7.231], [-4.616, 2.662, -7.231], [-3.08, 5.33, -7.231], [-4.612, -2.666, -5.346], [-6.158, -0.004, -5.346], [-3.079, 0.004, -5.346], [-4.617, 2.663, -5.344], [-0.001, -0.0, -5.352], [-1.539, 2.664, -5.344], [-3.078, 5.33, -5.344], [-6.152, -3.554, -4.718], [-1.54, 4.44, -4.715], [-4.616, -0.888, -4.718], [-6.156, 1.775, -4.718], [-1.539, -0.886, -4.718], [-3.078, 1.777, -4.715], [-4.615, 4.44, -4.715], [-6.153, -3.553, -2.831], [-1.538, 4.441, -2.831], [-4.615, -0.888, -2.831], [-6.153, 1.776, -2.831], [-1.538, -0.888, -2.831], [-3.077, 1.776, -2.831], [-4.615, 4.441, -2.831], [-1.538, 0.888, -2.204], [-3.077, 3.553, -2.204], [-6.153, -1.776, -2.204], [-1.538, 6.217, -2.204], [-3.077, -1.776, -2.204], [-4.615, 0.888, -2.204], [-6.153, 3.553, -2.204], [-1.538, 0.888, -0.317], [-3.077, 3.553, -0.317], [-6.153, -1.776, -0.317], [-1.538, 6.217, -0.317], [-3.077, -1.776, -0.317], [-4.615, 0.888, -0.317], [-6.153, 3.553, -0.317], [-4.615, -2.664, 0.314], [-6.153, 0.0, 0.314], [-3.077, 0.0, 0.314], [-4.615, 2.664, 0.314], [0.0, 0.0, 0.314], [-1.538, 2.664, 0.314], [-3.077, 5.329, 0.314], [-4.615, -2.664, 2.206], [-6.153, 0.0, 2.206], [-3.077, 0.0, 2.206], [-4.615, 2.664, 2.206], [0.0, 0.0, 2.206], [-1.538, 2.664, 2.206], [-3.077, 5.329, 2.206], [-1.538, 0.888, 2.831], [-3.077, 3.553, 2.831], [-6.153, -1.776, 2.831], [-1.538, 6.217, 2.831], [-3.077, -1.776, 2.831], [-4.615, 0.888, 2.831], [-6.153, 3.553, 2.831], [-1.538, 0.893, 4.722], [-3.082, 3.566, 4.72], [-6.162, -1.786, 4.72], [-1.525, 6.216, 4.72], [-3.074, -1.778, 4.722], [-4.618, 0.888, 4.722], [-6.153, 3.554, 4.731], [-6.152, -3.558, 5.363], [-1.538, 4.442, 5.35], [-4.626, -0.9, 5.327], [-6.149, 1.782, 5.364], [-1.522, -0.89, 5.327], [-3.083, 1.793, 5.328], [-4.621, 4.443, 5.364], [-3.088, 1.801, 7.205], [-1.511, -0.889, 7.204], [-4.629, -0.91, 7.204], [-1.538, 4.442, 7.251], [-4.628, 4.444, 7.276], [-6.145, 1.787, 7.276], [-6.149, -3.564, 7.276], [-3.076, 0.001, 7.703], [-3.087, 5.342, 7.857], [-6.137, 0.004, 7.857], [-1.543, 2.65, 7.858], [-4.624, -2.663, 7.923], [-7.688, 2.658, 7.924], [-4.61, 2.673, 7.923], [-3.078, 0.001, 9.506], [-3.089, 5.368, 9.754], [-6.116, -0.008, 9.755], [-1.566, 2.637, 9.756], [-4.625, -2.652, 9.884], [-1.544, 7.982, 9.886], [-4.603, 2.667, 9.885], [-1.54, 4.442, 10.259], [-4.52, -0.824, 10.349], [-3.07, 1.665, 10.35], [-1.64, -0.836, 10.35], [-4.581, 4.487, 10.538], [-6.133, 1.723, 10.539], [-6.209, -3.541, 10.54], [-3.08, 0.008, 12.222], [-1.533, 4.445, 12.735], [-6.148, 3.57, 12.859], [-4.134, 5.145, 13.032], [-5.797, 1.033, 13.033], [-0.837, 1.846, 13.033], [-3.46, 2.349, 13.909], [-4.909, -1.491, 13.908], [-2.387, 7.162, 13.896], [-0.929, 1.839, 15.827], [-4.09, 5.24, 15.827], [-5.737, 0.948, 15.83], [-3.559, 2.621, 16.672], [-5.085, -1.711, 16.674], [-2.12, 7.124, 16.653], [-6.128, 3.573, 17.553], [-1.539, 4.431, 17.547], [-3.087, 0.028, 17.52], [-3.581, 2.674, 19.485], [-5.112, -1.749, 19.468], [-2.059, 7.122, 19.4], [-6.097, 3.591, 20.29], [-1.54, 4.403, 20.292], [-3.107, 0.052, 20.283]]}, "structure_relaxed_in_r2scan": {"lattice_angstrom": [[-1.538, 7.993, 0.0], [-6.153, -5.329, 0.0], [1.062, 3.571, 38.123]], "species": ["Sn", "Sn", "Sn", "Sn", "Sn", "Sn", "Pt", "Pt", "Pt", "Pt", "Pt", "Si", "Si", "Si", "Si", "Si", "Si", "Si", "C", "C", "C", "C", "C", "C", "C", "Si", "Si", "Si", "Si", "Si", "Si", "Si", "C", "C", "C", "C", "C", "C", "C", "Si", "Si", "Si", "Si", "Si", "Si", "Si", "C", "C", "C", "C", "C", "C", "C", "Si", "Si", "Si", "Si", "Si", "Si", "Si", "C", "C", "C", "C", "C", "C", "C", "Si", "Si", "Si", "Si", "Si", "Si", "Si", "C", "C", "C", "C", "C", "C", "C", "Si", "Si", "Si", "Si", "Si", "Si", "Si", "C", "C", "C", "C", "C", "C", "C", "Si", "Si", "Si", "Si", "Si", "Si", "Si", "C", "C", "C", "C", "C", "C", "C", "Si", "Si", "Si", "Si", "Si", "Si", "Si", "C", "C", "C", "C", "C", "C", "C", "Si", "Si", "Si", "Si", "Si", "Si", "Si", "C", "C", "C", "C", "C", "C", "C", "Si", "Si", "Si", "Si", "Si", "Si", "Si", "Pt", "Sn", "Sn", "Pt", "Pt", "Pt", "Sn", "Sn", "Sn", "Sn", "Sn", "Sn", "Pt", "Pt", "Pt", "Sn", "Sn", "Sn", "Sn", "Sn", "Sn", "Pt", "Pt", "Pt"], "cartesian_positions_angstrom": [[-3.524, 6.135, -16.742], [-5.13, 1.941, -16.803], [-0.711, 2.659, -16.833], [-4.382, -3.296, -15.095], [-6.902, 0.009, -15.115], [-2.809, 0.729, -15.143], [-3.25, 5.594, -13.77], [-1.16, 2.617, -13.803], [-4.794, 2.428, -13.762], [-4.604, -0.889, -13.761], [0.026, -0.033, -13.444], [-3.033, 3.528, -12.542], [-6.335, -1.292, -12.222], [-4.077, 0.815, -12.231], [-3.428, -2.193, -12.217], [-6.038, 3.684, -12.175], [-1.699, 0.926, -12.203], [-1.51, 6.016, -12.194], [-3.066, 3.551, -10.506], [-6.153, -1.744, -10.387], [-3.1, -1.794, -10.392], [-4.582, 0.879, -10.396], [-6.142, 3.516, -10.33], [-1.511, 0.92, -10.343], [-1.574, 6.218, -10.342], [-4.593, 4.419, -9.76], [-1.56, 4.435, -9.752], [-3.062, 1.801, -9.757], [-6.149, 1.749, -9.767], [-6.134, -3.537, -9.759], [-1.557, -0.877, -9.768], [-4.612, -0.885, -9.746], [-4.599, 4.43, -7.872], [-1.548, 4.432, -7.867], [-3.073, 1.789, -7.87], [-1.549, -0.886, -7.876], [-6.148, 1.759, -7.875], [-6.141, -3.543, -7.87], [-4.611, -0.889, -7.864], [-7.689, 2.663, -7.25], [-4.603, -2.667, -7.237], [-6.155, -0.008, -7.236], [-3.076, 0.006, -7.237], [-1.533, 2.664, -7.231], [-4.614, 2.658, -7.234], [-3.076, 5.33, -7.233], [-4.609, -2.665, -5.345], [-6.154, -0.004, -5.344], [-3.077, 0.003, -5.345], [-4.615, 2.663, -5.343], [0.002, -0.001, -5.352], [-1.536, 2.663, -5.342], [-3.076, 5.33, -5.343], [-6.15, -3.554, -4.719], [-1.538, 4.44, -4.716], [-4.614, -0.889, -4.718], [-6.154, 1.774, -4.719], [-1.538, -0.887, -4.719], [-3.076, 1.776, -4.716], [-4.613, 4.44, -4.716], [-6.153, -3.553, -2.831], [-1.538, 4.441, -2.831], [-4.615, -0.888, -2.831], [-6.153, 1.776, -2.831], [-1.538, -0.888, -2.831], [-3.077, 1.776, -2.831], [-4.615, 4.441, -2.831], [-1.538, 0.888, -2.204], [-3.077, 3.553, -2.204], [-6.153, -1.776, -2.204], [-1.538, 6.217, -2.204], [-3.077, -1.776, -2.204], [-4.615, 0.888, -2.204], [-6.153, 3.553, -2.204], [-1.538, 0.888, -0.317], [-3.077, 3.553, -0.317], [-6.153, -1.776, -0.317], [-1.538, 6.217, -0.317], [-3.077, -1.776, -0.317], [-4.615, 0.888, -0.317], [-6.153, 3.553, -0.317], [-4.615, -2.664, 0.314], [-6.153, 0.0, 0.314], [-3.077, 0.0, 0.314], [-4.615, 2.664, 0.314], [0.0, 0.0, 0.314], [-1.538, 2.664, 0.314], [-3.077, 5.329, 0.314], [-4.615, -2.664, 2.206], [-6.153, 0.0, 2.206], [-3.077, 0.0, 2.206], [-4.615, 2.664, 2.206], [0.0, 0.0, 2.206], [-1.538, 2.664, 2.206], [-3.077, 5.329, 2.206], [-1.538, 0.888, 2.831], [-3.077, 3.553, 2.831], [-6.153, -1.776, 2.831], [-1.538, 6.217, 2.831], [-3.077, -1.776, 2.831], [-4.615, 0.888, 2.831], [-6.153, 3.553, 2.831], [-1.535, 0.89, 4.719], [-3.079, 3.564, 4.716], [-6.16, -1.787, 4.715], [-1.523, 6.214, 4.715], [-3.074, -1.78, 4.719], [-4.617, 0.888, 4.718], [-6.151, 3.552, 4.727], [-6.149, -3.559, 5.362], [-1.536, 4.44, 5.352], [-4.626, -0.9, 5.327], [-6.148, 1.781, 5.364], [-1.52, -0.893, 5.327], [-3.08, 1.792, 5.327], [-4.618, 4.441, 5.364], [-3.083, 1.8, 7.196], [-1.509, -0.896, 7.196], [-4.629, -0.909, 7.195], [-1.533, 4.441, 7.252], [-4.621, 4.439, 7.273], [-6.146, 1.784, 7.271], [-6.144, -3.562, 7.269], [-3.073, -0.002, 7.698], [-3.083, 5.34, 7.87], [-6.131, 0.003, 7.869], [-1.54, 2.648, 7.862], [-4.617, -2.661, 7.92], [-7.69, 2.656, 7.921], [-4.606, 2.664, 7.925], [-3.071, -0.002, 9.493], [-3.08, 5.363, 9.773], [-6.106, -0.011, 9.771], [-1.56, 2.636, 9.759], [-4.612, -2.653, 9.87], [-1.546, 7.98, 9.868], [-4.597, 2.655, 9.875], [-1.527, 4.438, 10.285], [-4.5, -0.828, 10.353], [-3.066, 1.649, 10.356], [-1.645, -0.829, 10.362], [-4.575, 4.47, 10.526], [-6.139, 1.729, 10.53], [-6.198, -3.544, 10.51], [-3.078, 0.006, 12.241], [-1.54, 4.442, 12.764], [-6.171, 3.585, 12.83], [-4.139, 5.065, 13.074], [-5.89, 1.087, 13.095], [-0.829, 1.866, 13.027], [-3.479, 2.307, 13.899], [-4.897, -1.448, 13.886], [-2.415, 7.142, 13.924], [-0.924, 1.841, 15.811], [-4.129, 5.219, 15.826], [-5.767, 0.977, 15.823], [-3.528, 2.61, 16.695], [-5.094, -1.68, 16.671], [-2.17, 7.086, 16.704], [-6.139, 3.556, 17.576], [-1.545, 4.432, 17.535], [-3.098, 0.032, 17.548], [-3.592, 2.705, 19.488], [-5.144, -1.743, 19.436], [-2.125, 7.156, 19.419], [-6.121, 3.592, 20.286], [-1.54, 4.452, 20.246], [-3.145, 0.081, 20.303]]}}], "notes_on_the_results": {"notes": ["the search could add or remove atoms at the chemical potentials given, as if from a reservoir, and the interface energy includes what that gained; had the two crystals been their only source, with pure elements left over, the same cells would give 2.45 J/m², or less if those elements reacted in turn"]}, "run_times": ["structure search with the learned potential PET-MAD, 2 runs (168 to 215 atoms): 593 to 795 s each on 16 vCPUs (AMD EPYC, Intel Xeon).", "r²SCAN relaxation in our DFT code, 2 runs (168 to 215 atoms): 313 to 414 s each on 16 vCPUs (Intel Xeon).", "r²SCAN single point in our DFT code (215 atoms): 1,661 s on 16 vCPUs (Intel Xeon).", "r²SCAN single point in our DFT code (168 atoms): 437 s on 16 vCPUs (Intel Xeon)."]}